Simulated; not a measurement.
{"formula": "CaZn3", "space_group": "R-3m", "property": "optical response and colour of a metal", "method": {"name": "r²SCAN", "program": "dft", "known_error": "In our tests on 21 metals, its reflectance near 633 nm missed the measured one by 4 percentage points in the median, but by 19 to 28 in copper, TiN and AuAl₂, and in an earlier test by 38 in VN."}, "notes": ["The spectrum is that of independent particles, without local fields or spin–orbit coupling. The free electrons' damping isn't calculated, but taken as 0.1 eV. The transitions between bands are smeared by 0.1 eV, and their lifetimes, which would smooth peaks and dips, are left out.", "A reflectance is a flat surface's at normal incidence, and the colour is that of its mirror reflection in daylight. They and ε are means over polarisations. The film is free-standing and has that mean ε, and the sunlight is AM1.5G. The sphere is far smaller than the wavelength, and a value for a range is a mean over photon energy.", "The lowest plasmon is taken as the first energy at which ε₁ rises through zero with an ε₂ under 2, or under 5 if that zero is sharp. The strongest peak of energy loss can lie far higher. Over 8 eV ε₁ often grazes zero, so the plasmon can be many eV wide, and another zero could have counted. Its energy hasn't been tested against measurement."], "structure": {"cell": {"a": 5.447, "c": 25.624}, "sites": [["Ca", "3a", 0, 0, 0], ["Ca", "6c", 0, 0, 0.143], ["Zn", "3b", 0, 0, 0.5], ["Zn", "6c", 0, 0, 0.3344], ["Zn", "18h", 0.1645, 0.8355, 0.2517]], "relaxed_in": "r²SCAN", "starting_structure": "a calculated one from the Alexandria database"}, "values": {"unscreened_plasma_energy_of_free_electrons_eV": 5.27, "least_unscreened_plasma_energy_over_polarisations_eV": 5.04, "polarisation_of_plasmon_and_onset": "none, as they are those of the mean ε", "lowest_plasmon_eV": 11.62, "interband_onset_eV": null, "reflectance_percent": {"450 nm": 58, "550 nm": 74, "633 nm": 78, "650 nm": 78}, "permittivity_at_633_nm": {"ε1": -18, "ε2": 13}, "interband_ε2": {"0.5 eV": 106, "0.75 eV": 62, "1 eV": 41, "1.25 eV": 33, "1.5 eV": 27, "2 eV": 12, "3 eV": 7.8, "5 eV": 5.4}, "plasmonic_quality_−ε1/ε2_at_633_nm": 1.4, "colour_CIELAB": {"L*": 88, "a*": -1, "b*": 11, "C*": 11}, "sunlight_absorbed_by_an_opaque_piece_percent": 26, "daylight_through_a_10_nm_film_percent": 32, "width_of_hyperbolic_range_eV": 0.0, "absorption_of_a_small_sphere_in_water_um2_per_um3": {"400 to 700 nm": 22, "700 to 1350 nm": 3.0}, "mean_interband_ε2_from_800_to_2500_nm": 49}, "ground_state": {"method": "r²SCAN", "program": "dft", "energy_above_hull_meV_per_atom": 11, "magnetic_order": "none"}, "notes_on_the_results": {"notes": ["The free electrons' plasma energy is 5.27 eV (5.4 across c and 5.0 along c). With the transitions between bands, the lowest plasmon lies at 11.62 eV, where the mean ε₁ rises through zero and ε₂, with the free electrons' part, is 0.53.", "The mean ε₂ of the transitions between bands is already over 1 at 0.3 eV, the lowest energy that is looked at, so no onset is given. A clear window, in which it stays under 1 just above the plasmon, is looked for only where the plasmon lies under 5 eV.", "At 633 nm, depending on the polarisation, it reflects 75% across c and 82% along c, a contrast of 7 points.", "The absorption of a small sphere of it in water has no strong, clear peak between 0.5 and 5 eV, but rises to 98 μm² per μm³ by 5 eV. The sphere's plasmon needs ε₁ near −3.5 and a small ε₂."]}, "run_times": {"this_property": ["r²SCAN single point with independent-particle optics (12 atoms, 256 k-points, 153 bands, k·p interpolation between the k-points): 1.8 min on 4 vCPUs (Intel Xeon)."]}}